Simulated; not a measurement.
{"formula": "Ti4Ir2In5", "space_group": "P2/m", "property": "Mössbauer parameters", "of": {"nucleus": "193Ir"}, "method": {"name": "r²SCAN", "program": "dft", "known_error": "These runs use the DFT code's usual PAW data, as the ground state did."}, "notes": ["The hyperfine field rests on the calculated magnetic order, leaves out its orbital and dipolar parts, which can be as large, and isn't given as a value. It has hardly been tested at this nucleus, and may be several times off.", "Spin–orbit coupling is left out, which can move the gradients at and beside Ir and In. In our tests it moved some heavy elements' by next to nothing, and Bi's in Bi₂Se₃ by over half.", "The gradients are those of the magnetic state, whose order, uneven filling of the orbitals or slight distortion can give a site a gradient or an asymmetry that the structure's symmetry forbids."], "caution": "The crystal's structure or ground state is in some doubt; see the notes after the results.", "structure": {"cell": {"a": 7.462, "b": 3.025, "c": 9.202, "beta": 93.66}, "sites": [["Ti", "2m", 0.2964, 0, 0.5719], ["Ti", "2m", 0.302, 0, 0.1471], ["Ir", "2n", 0.4133, 0.5, 0.3624], ["In", "1b", 0, 0.5, 0], ["In", "2n", 0.0296, 0.5, 0.3335], ["In", "2n", 0.3513, 0.5, 0.8663]], "relaxed_in": "r²SCAN", "starting_structure": "a calculated one from the Alexandria database"}, "values": {"sites": {"Ir": {"isomer_shift_mm_per_s": 1.38, "quadrupole_splitting_mm_per_s": 3.72, "Vzz_1e21_V_per_m2": 22.0, "asymmetry": 0.78, "Vzz_axis": "along b", "contact_hyperfine_field_T": null}}}, "ground_state": {"method": "r²SCAN", "program": "dft", "energy_above_hull_meV_per_atom": 33, "magnetic_order": "antiferromagnetic", "kind_of_order_is_decided_in_this_method": false}, "notes_on_the_results": {"notes": ["The parameters are for atoms at rest. Velocities are for the γ ray of 73 keV. The splitting has the sign of eQVzz, for the ground level's tabulated quadrupole moment Q of +751 mb (Stone, IAEA, INDC(NDS)-0833, 2021).", "At Ir the calculation gives a contact hyperfine field of size 6.9 T.", "By Löwdin's projections in the DFT code, Ir's d orbitals hold 7.97 electrons, and dxy + dx²−y² − (dxz + dyz)/2 − dz² is +0.13, with z along the axis of Vzz. These counts move charge from anions to cations, so they compare only between sites with like neighbours, and to about 0.03 electron. A positive imbalance makes Vzz more positive, but uneven p orbitals, which aren't counted, often outweigh it.", "The isomer shift is against Ir metal, from the density at the nucleus by a straight line that is fitted to the measured shifts of 7 sites. So few sites make the known error itself unsure, and five of them are complex ions, which we calculated in salts of our own choice.", "The remaining notes are on the crystal's structure and ground state.", "The magnetic order is undecided, since the lowest states are too close to rank with confidence. Only some starts reach its moments, and DFT often gives such a metal moments that the real one lacks, so this one's may not be real."]}, "run_times": {"this_property": ["r²SCAN single point with electric field gradients (22 atoms, 480 k-points, spin-polarised): 8.3 min on 16 vCPUs (Intel Xeon).", "r²SCAN single point with electric field gradients on a coarser k-mesh as a check (22 atoms, 220 k-points, spin-polarised): 3.5 min on 16 vCPUs (Intel Xeon).", "r²SCAN single point (22 atoms, 220 k-points, spin-polarised): 4.0 min on 16 vCPUs (AMD EPYC).", "Together these used 4.2 vCPU-hours."]}}